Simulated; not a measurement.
{"formula": "NaAg2YF6", "space_group": "C2/m", "property": "electric field gradients and quadrupole couplings", "method": {"name": "r²SCAN", "program": "dft", "known_error": "In our tests on 74 crystals, 83 quadrupole couplings of various elements lay typically 10% from the measured ones, and within 25% four times in five, though small ones can be far off."}, "notes": ["The gradients are for atoms at rest. Vzz is the tensor's principal value of largest size. A coupling is the size of eQVzz/h, for the isotope's tabulated quadrupole moment Q (Stone, IAEA, INDC(NDS)-0833, 2021). A site's number counts its element's sites in the structure's order.", "The remaining notes are on the crystal's structure and ground state.", "r²SCAN puts Cu's and Ag's filled d levels too high, so such a compound's gap is typically 1 to 2 eV too narrow, and can close."], "caution": "Some of these results are doubtful; see the notes after them.", "values": {"sites": {"Na": {"Vzz_1e21_V_per_m2": 0.41, "asymmetry": 0.87, "Vzz_axis": "towards a neighbouring F", "isotope": "23Na", "quadrupole_coupling_size_MHz": 1.03, "highest_NQR_line_MHz": 0.577}, "Ag": {"Vzz_1e21_V_per_m2": -5.4, "asymmetry": 0.59}, "Y": {"Vzz_1e21_V_per_m2": -2.23, "asymmetry": 0.45}, "F1": {"Vzz_1e21_V_per_m2": 3.93, "asymmetry": 0.33}, "F2": {"Vzz_1e21_V_per_m2": 2.12, "asymmetry": 0.47}}}, "structure": {"cell": {"a": 10.222, "b": 6.036, "c": 5.925, "beta": 125.19}, "sites": [["Na", "2a", 0, 0, 0], ["Ag", "4i", 0.2466, 0, 0.7711], ["Y", "2d", 0, 0.5, 0.5], ["F", "4i", 0.2583, 0, 0.3984], ["F", "8j", 0.0748, 0.2524, 0.8184]], "relaxed_in": "r²SCAN", "starting_structure": "a calculated one from the Alexandria database"}, "ground_state": {"method": "r²SCAN", "program": "dft", "energy_above_hull_meV_per_atom": 79, "magnetic_order": "none"}, "notes_on_the_results": {"notes": ["Where the asymmetry is near 1, Vzz's sign and axis say little.", "The remaining notes are on the crystal's structure and ground state.", "The crystal's relaxation began in space group P-1 with 10 atoms in the primitive cell, and ended within 0.03 Å of the higher symmetry of space group C2/m."]}, "run_times": {"this_property": ["r²SCAN single point with electric field gradients (10 atoms, 7×7×7 k-mesh): 11 s on 16 vCPUs (Intel Xeon)."]}}